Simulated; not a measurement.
{"formula": "Na2Tl2B10O17", "space_group": "C2/c", "property": "refractive index and optical absorption", "method": {"name": "r²SCAN with spin–orbit coupling, by independent particles, with the shift that would give HSE06's gap without the coupling, and without excitons, local fields or phonons", "program": "dft", "known_error": "In our tests it missed 15 measured gaps of compounds of Tl, Pb or Bi by 0.4 eV on average, mostly too low, and eight refractive indices were 4% too high."}, "notes": ["Each transition is smeared by 0.1 eV, which limits how well an onset is placed.", "The remaining notes are on the crystal's structure and ground state.", "The gap in r²SCAN is typically 20 to 30% too narrow, by our tests.", "With spin–orbit coupling a gap in r²SCAN is usually too narrow, so it needn't be nearer the real one than the gap without."], "caution": "The crystal's structure or ground state is in some doubt; see the notes after the results.", "values": {"refractive_index_at_long_wavelengths": 1.65, "electronic_permittivity": 2.72, "refractive_index_at_589_nm": 1.67, "refractive_index_at_589_nm_by_polarisation": {"at 36° from a": 1.63, "along b": 1.68, "at 20° from c": 1.69}, "birefringence_at_long_wavelengths": 0.061, "birefringence_at_589_nm": 0.062, "abbe_number": 44, "onset_of_direct_absorption_at_1_per_μm_eV": 5.51, "onset_above_band_gap_eV": 0.14, "onset_of_direct_absorption_at_10_per_μm_eV": 5.78, "direct_absorption_at_589_nm_per_μm": 0, "efficiency_of_an_ideal_solar_cell_0.5_μm_thick_by_direct_absorption_percent": 0.0}, "structure": {"cell": {"a": 21.852, "b": 6.469, "c": 10.936, "beta": 105.78}, "sites": [["Na", "8f", 0.2335, 0.0451, 0.1851], ["Tl", "8f", 0.0711, 0.1885, 0.0779], ["B", "8f", 0.0553, 0.3146, 0.7365], ["B", "8f", 0.1443, 0.3308, 0.6389], ["B", "8f", 0.1547, 0.1322, 0.8449], ["B", "8f", 0.1648, 0.2313, 0.4315], ["B", "8f", 0.1832, 0.4175, 0.0044], ["O", "4e", 0, 0.5991, 0.25], ["O", "8f", 0.0795, 0.3866, 0.6427], ["O", "8f", 0.0851, 0.1656, 0.8198], ["O", "8f", 0.1404, 0.1891, 0.5302], ["O", "8f", 0.1688, 0.0906, 0.3421], ["O", "8f", 0.1753, 0.4709, 0.1197], ["O", "8f", 0.1808, 0.2314, 0.7526], ["O", "8f", 0.1834, 0.213, 0.9758], ["O", "8f", 0.1872, 0.43, 0.4177]], "relaxed_in": "r²SCAN", "starting_structure": "a measured one from the Crystallography Open Database"}, "ground_state": {"method": "r²SCAN", "program": "dft", "energy_above_hull_meV_per_atom": 0, "magnetic_order": "none"}, "notes_on_the_results": {"notes": ["Every transition is moved up by 1.07 eV, which without the coupling would make the least direct gap 5.76 eV, as in HSE06. The coupling narrows r²SCAN's least direct gap by 0.25 eV, to 4.44 eV, which the shift makes 5.51 eV. It narrows r²SCAN's band gap by 0.35 eV, and the same change turns the 5.72 eV in HSE06 into 5.37 eV.", "The polarisations' onsets lie close together: their spread, from where one reaches 1 per μm to where all do, is 0.02 eV.", "Up to 13 eV, the mean ε₂, smoothed by 0.1 eV, has peaks of 1.6 at 6.0 eV and 2.2 at 9.7 eV.", "Without the coupling, by the same functional and shift, absorption would reach 1 per μm at 5.87 eV, which is 0.15 eV above its band gap of 5.72 eV; the index at 589 nm would be 1.66; the Abbe number would be 47.8; a film's efficiency would be 0.0%.", "The remaining notes are on the crystal's structure and ground state.", "The ground state's band edges weren't searched for again with spin–orbit coupling, so its gap with that may be too wide."]}, "run_times": {"this_property": ["r²SCAN single point (62 atoms, 16 k-points): 9 s on 16 vCPUs (AMD EPYC).", "HSE06 single point with band energies (62 atoms, 9 k-points, bands at 6 k-points): 50 s on 16 vCPUs (AMD EPYC).", "r²SCAN+SOC single point with band energies (62 atoms, 16 k-points, with a search for the band edges over many further k-points): 84 s on 16 vCPUs (AMD EPYC).", "r²SCAN+SOC single point with independent-particle optics (62 atoms, 30 k-points, 240-point k-mesh for the optics, 686 bands): 16 min on 16 vCPUs (AMD EPYC).", "r²SCAN single point with independent-particle optics, 2 runs (62 atoms, 30 k-points, 343 bands): 56 s (k·p interpolation between the k-points) and 1.9 min (240-point k-mesh for the optics) on 16 vCPUs (AMD EPYC).", "Together these used 5.6 vCPU-hours."]}}